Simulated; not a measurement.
{"property": "how strain changes a point defect's energies", "host": "rhombohedral LaAlO3", "formula": "LaAlO3", "defect": "Sr on a site of La paired with a vacancy of O", "symbol": "Sr_La–v_O", "method": "Plane-wave PAW DFT in our DFT code, in a supercell of 160 sites with one k-point away from Γ, Gaussian smearing of 0.01 eV and no symmetry, at 0 K and without vibrations, dispersion or spin–orbit coupling. Each charge starts from its own lowest site, structure and spin, which a search of many sites, rebonded shapes and random moves had found in r²SCAN and HSE06, without strain and with an older build. HSE06 relaxed the atoms to 0.005 eV/Å without strain, and to 0.01 at each strain of the series. DD-r²SCAN and r²SCAN each moved the atoms again, without strain. Each method has its own lattice and elastic constants, and its cutoff's middle is 510 eV in HSE06, 570 eV in DD-r²SCAN and 570 eV in r²SCAN. DD-r²SCAN is a dielectric-dependent global hybrid on r²SCAN, whose 22.6% of exact exchange is the inverse of r²SCAN's optical permittivity. Each relaxed cell was searched for lower electronic states, with an open shell's net spin held. A strained one starts from the unstrained structure and magnetic order, so another form may come lower under strain. Dipoles come from the stress less the perfect supercell's, averaged over the defect's own symmetry. Charged formation energies have Kumagai and Oba's correction, with r²SCAN's static permittivity and its slope in the strain. Their dipoles take the band edge's own slope, in place of the program's estimated offset.", "known_error": "Against measurements, and as a share of their mean size, HSE06 missed the volumes of 12 dopants in Si, Ge, GaAs and diamond by 20% on average, the pressure shifts of 16 levels in Si, Ge, GaAs and InP by 19%, and the traceless dipoles of 6 defects in Si and diamond by 26%, with every clear sign right. Most of those levels' shifts are largely the band's own. No other host was checked, and so no oxide or nitride.", "definitions": "Strain and stress are positive in tension. The conventional cell's a lies along x and its b in the plane of x and y, and tensors are listed as xx, yy, zz, yz, xz and xy. The elastic dipole is minus the formation energy's slope in the strain, with the atoms' chemical potentials fixed. The relaxation volume is that energy's slope in the pressure, where 1 Å³ is 6.24 meV/GPa. It's the crystal's change of volume at a fixed number of sites. An atom's listed neighbours are only its nearest, and may leave out bonds that are over about a tenth longer. So these volumes and the series leave out the new site that a vacancy's atom may take elsewhere, which its formation volume and enthalpy would include. A charged defect's values depend on where its electrons go, and have the Fermi level tied to the valence band's top unless they name the conduction band. Where a strain splits either edge, dipoles and slopes take its mean, while the series takes the highest valence state and the lowest conduction one. Under biaxial strain the crystal is a film on the named plane with a free face, and under uniaxial stress a bar along the named direction with free sides, both by linear elasticity. Slopes are for the printed orientation under each equivalent plane or direction. The series takes at each sign the one that lowers the energy most, as if the defect could turn. Each charge is oriented and turned by itself, so the difference of two charges' printed slopes needn't be a level's. The values hold only for the printed form and its copies under the host's symmetry. Any form on an unlike site or along an unlike bond wasn't strained, though it can lie close in energy and have slopes of the other sign.", "notes": ["This host's stress is far from linear in a strain of 1%, so its elastic constants, and the volumes and slopes that rest on them, are rough.", "At the charge -1: In the search this pair lay above its separated parts at every Fermi level, so it isn't bound, and would last only while they can't move.", "All the methods share a supercell and k-point that needn't have the host's symmetry. Where an unpaired electron has nearly equal orbitals to choose from, that can pick one or turn the dipole.", "At a biaxial strain of -2% in HSE06, the charge +1 may have changed its form, as an atom moved 0.17 Å and its energy is 225 meV higher than the stresses account for.", "At a biaxial strain of -1% in HSE06, the charge +1 may have changed its form, as an atom moved 0.16 Å and its energy is 18 meV lower than the stresses account for.", "At a biaxial strain of -2% in HSE06, the charge 0 may have changed its form, as its energy is 228 meV higher than the stresses account for.", "At a biaxial strain of -1% in HSE06, the charge 0 may have changed its form, as an atom moved 0.17 Å and its energy is 22 meV lower than the stresses account for.", "The series has no value for the charge -1 at a biaxial strain of -2% and a biaxial strain of -1%, since the whole supercell distorted, so the strained host may not be stable around it."], "host_crystal": {"space_group": "R-3c", "a_b_c_Å": {"HSE06": [5.359, 5.359, 13.07], "DD-r²SCAN": [5.341, 5.341, 13.046], "r²SCAN": [5.369, 5.369, 13.111]}, "volume_per_atom_Å3": {"HSE06": 10.83, "DD-r²SCAN": 10.74, "r²SCAN": 10.91}, "bulk_modulus_GPa": {"HSE06": 200, "DD-r²SCAN": 211, "r²SCAN": 200}, "elastic_constants_in_HSE06_GPa": {"C11": 333, "C12": 166, "C13": 95, "C14": 47, "C24": -47, "C33": 425, "C44": 115, "C56": 47, "C66": 83}, "band_gap_eV": {"HSE06": 5.46, "DD-r²SCAN": 6.22, "r²SCAN": 4.39}, "gap_under_pressure_meV_per_GPa": {"HSE06": -9.1, "DD-r²SCAN": -8.3, "r²SCAN": -5.9}, "dipole_to_add_per_unit_charge_for_the_conduction_band_in_HSE06_eV": [-3.9, -3.9, 2.6, 0.0, 0.0, 0.0]}, "states": [{"charge": 1, "net_spin_μB": 0, "structure_in_HSE06": {"point_group_within_0.1_Å": "2", "in_words": "One Sr has 11 O at 2.56 to 2.80 Å, 6 Al at 3.19 to 3.26 Å and 2 La at 3.70 Å, and lies on a site of La, which in the perfect crystal has 12 neighbours at a mean 2.68 Å. A site of O, which in the perfect crystal has 6 neighbours at a mean 2.42 Å, is empty, with 2 Al at 2.09 Å, 1 Sr at 2.58 Å, 2 La at 2.78 Å and 1 La at 2.94 Å from its middle.", "nearest_atoms_Å": ["Sr 0.65 -1.13 0.00", "Al 0.73 2.14 -1.20", "Al -2.22 0.44 1.20", "O 0.66 0.54 -2.13", "O -0.80 -0.30 2.13", "O 1.93 1.36 -0.01", "O -2.14 -0.99 0.01", "O -0.67 -3.32 -0.04", "O 3.21 -1.08 0.04", "O 0.74 -2.59 2.17", "O 1.87 -1.94 -2.17", "O 1.90 -0.11 2.24", "O -0.85 -1.70 -2.24", "O 2.04 -3.54 0.00", "La 0.67 2.05 2.26", "La -2.11 0.44 -2.26", "La -2.11 3.65 0.00", "Al 0.61 -4.13 1.08", "Al 3.27 -2.59 -1.08", "Al 0.60 -1.06 -3.25"]}, "Bader_charges_and_volumes_in_HSE06": "Sr +1.61 e and 15.1 Å³; the perfect host's Al +2.59 e and 3.1 Å³; the perfect host's La +2.19 e and 16.3 Å³; the perfect host's O -1.59 e and 11.6 Å³", "elastic_dipole_eV": {"HSE06": [-2.8, 0.4, 2.9, 0.8, 1.4, -2.7], "DD-r²SCAN": [-2.9, 0.2, 2.3, 0.8, 1.3, -2.7], "r²SCAN": [-2.8, 0.2, 2.2, 0.8, 1.4, -2.6]}, "relaxation_volume_Å3": {"HSE06": 0.1, "DD-r²SCAN": -0.2, "r²SCAN": -0.2}, "relaxation_volume_with_the_Fermi_level_at_the_conduction_band_Å3": {"HSE06": -1.4, "DD-r²SCAN": -1.5, "r²SCAN": -1.1}, "slopes_of_the_formation_energy": {"meV_per_%_of_biaxial_strain": {"(0 0 1)": {"HSE06": 38, "DD-r²SCAN": 38, "r²SCAN": 36}}, "meV_per_%_of_strain_under_uniaxial_stress": {"[1 0 0], [1 1 0]": {"HSE06": 38, "DD-r²SCAN": 37, "r²SCAN": 37}, "[0 1 0]": {"HSE06": -51, "DD-r²SCAN": -48, "r²SCAN": -49}}}}, {"charge": 0, "net_spin_μB": 1, "structure_in_HSE06": {"point_group_within_0.04_Å": "2", "in_words": "One Sr has 11 O at 2.58 to 2.87 Å, 8 Al at 3.25 to 3.37 Å and 4 La at 3.74 to 3.76 Å, and lies on a site of La, which in the perfect crystal has 12 neighbours at a mean 2.68 Å. A site of O, which in the perfect crystal has 6 neighbours at a mean 2.42 Å, is empty, with 2 Al at 2.01 Å, 1 Sr at 2.52 Å, 2 La at 2.70 Å and 1 La at 2.88 Å from its middle. The largest moments, in μB, are 0.14 on Al, 0.14 on Al, 0.12 on La and 0.12 on La.", "nearest_atoms_Å": ["Sr 0.64 -1.10 0.00", "Al 0.70 2.07 -1.15", "Al -2.14 0.43 1.15", "O 3.21 -1.11 0.04", "O -0.65 -3.34 -0.04", "O 0.73 0.52 -2.20", "O -0.82 -0.38 2.20", "O 1.89 -1.97 -2.17", "O 2.02 1.36 -0.04", "O 0.77 -2.62 2.17", "O -2.19 -1.07 0.04", "La 0.65 2.01 2.20", "La -2.06 0.44 -2.20", "O 1.90 -0.13 2.22", "O -0.84 -1.71 -2.22", "O 2.07 -3.58 0.00", "La -2.06 3.57 0.00", "Al 3.29 -2.62 -1.08", "Al 0.62 -4.16 1.08", "Al 0.62 -1.08 -3.25"]}, "Bader_charges_and_volumes_in_HSE06": "Sr +1.58 e and 15.1 Å³", "elastic_dipole_eV": {"HSE06": [-3.2, -0.2, 1.7, 0.4, 0.8, -2.6], "DD-r²SCAN": [-3.4, -0.5, 1.2, 0.4, 0.7, -2.5], "r²SCAN": [-3.3, -0.5, 1.0, 0.5, 0.8, -2.4]}, "relaxation_volume_Å3": {"HSE06": -0.5, "DD-r²SCAN": -0.7, "r²SCAN": -0.8}, "slopes_of_the_formation_energy": {"meV_per_%_of_biaxial_strain": {"(0 0 1)": {"HSE06": 41, "DD-r²SCAN": 44, "r²SCAN": 42}}, "meV_per_%_of_strain_under_uniaxial_stress": {"[1 0 0], [1 1 0]": {"HSE06": 35, "DD-r²SCAN": 35, "r²SCAN": 34}, "[0 1 0]": {"HSE06": -43, "DD-r²SCAN": -39, "r²SCAN": -40}}}}, {"charge": -1, "net_spin_μB": 0, "structure_in_HSE06": {"point_group_within_0.1_Å": "2", "in_words": "One Sr has 11 O at 2.58 to 2.91 Å, 8 Al at 3.26 to 3.28 Å and 6 La at 3.74 to 3.76 Å, and lies on a site of La, which in the perfect crystal has 12 neighbours at a mean 2.68 Å. A site of O, which in the perfect crystal has 6 neighbours at a mean 2.42 Å, is empty, with 2 Al at 1.90 Å, 1 Sr at 2.49 Å, 2 La at 2.64 Å and 1 La at 2.82 Å from its middle.", "nearest_atoms_Å": ["Sr 0.63 1.09 0.00", "Al 0.63 -2.00 1.09", "Al -2.04 -0.45 -1.09", "O 3.21 1.12 -0.03", "O -0.64 3.34 0.04", "La 0.62 -1.98 -2.15", "La -2.02 -0.45 2.15", "O 0.79 2.65 -2.18", "O 0.77 -0.49 2.22", "O 1.89 2.01 2.18", "O -0.81 0.42 -2.22", "O 2.06 -1.36 0.03", "O -2.21 1.11 -0.03", "O 1.90 0.15 -2.22", "O -0.83 1.72 2.22", "La -2.03 -3.51 0.00", "O 2.08 3.60 0.00", "Al 0.64 1.09 -3.26", "Al 0.63 1.10 3.26", "Al 3.30 2.63 1.09"]}, "Bader_charges_and_volumes_in_HSE06": "Sr +1.57 e and 15.1 Å³", "elastic_dipole_eV": {"HSE06": [-2.9, -0.3, 1.5, 0.8, -1.5, 2.3], "DD-r²SCAN": [-3.2, -0.7, 1.2, 0.7, -1.2, 2.1], "r²SCAN": [-3.1, -0.6, 1.0, 0.8, -1.3, 2.2]}, "relaxation_volume_Å3": {"HSE06": -0.5, "DD-r²SCAN": -0.7, "r²SCAN": -0.7}, "relaxation_volume_with_the_Fermi_level_at_the_conduction_band_Å3": {"HSE06": 1.0, "DD-r²SCAN": 0.6, "r²SCAN": 0.2}, "slopes_of_the_formation_energy": {"meV_per_%_of_biaxial_strain": {"(0 0 1)": {"HSE06": 39, "DD-r²SCAN": 44, "r²SCAN": 42}}, "meV_per_%_of_strain_under_uniaxial_stress": {"[1 0 0], [0 1 0]": {"HSE06": 35, "DD-r²SCAN": 33, "r²SCAN": 34}, "[1 1 0]": {"HSE06": -44, "DD-r²SCAN": -36, "r²SCAN": -39}}}}], "levels": [{"transition": "(+1/0)", "above_the_valence_band_eV": {"HSE06": 3.75, "DD-r²SCAN": 4.2, "r²SCAN": 2.95}, "growth_of_its_distance_from_the_valence_band_meV_per_GPa": {"HSE06": -3, "DD-r²SCAN": -3, "r²SCAN": -4}, "growth_of_its_distance_from_the_conduction_band_meV_per_GPa": {"HSE06": -6, "DD-r²SCAN": -5, "r²SCAN": -2}}, {"transition": "(0/-1)", "above_the_valence_band_eV": {"HSE06": 4.16, "DD-r²SCAN": 4.73, "r²SCAN": 3.42}, "growth_of_its_distance_from_the_valence_band_meV_per_GPa": {"HSE06": 0, "DD-r²SCAN": 0, "r²SCAN": 0}, "growth_of_its_distance_from_the_conduction_band_meV_per_GPa": {"HSE06": -9, "DD-r²SCAN": -8, "r²SCAN": -6}}], "agreement_of_the_methods": "Each of the defect's volumes and slopes has 3 methods. Of the 15 that aren't close to zero, they agree on every sign, and their range is a median 10% of the largest size. With r²SCAN in VASP at 600 eV, on the same lattice, elastic constants and k-points, the relaxation volume of the charge 0 is -0.6 Å³ against -0.8, which differs by 2% of the host's volume per atom. Its dipole's components change by up to 0.3 eV and its principal values by 0.4, of at most 4.8.", "series_in_HSE06": {"hydrostatic_pressure": {"volume_change_%": [-1.5, 0.0, 1.5], "pressure_GPa": [3.1, 0.0, -2.89], "band_gap_eV": [5.426, 5.456, 5.486], "charge_+1": {"change_in_formation_energy_meV": [-3, 0, -5], "the_same_at_the_conduction_band_meV": [-33, 0, 25], "mean_distance_from_Sr_to_its_11_nearest_O_Å": [2.679, 2.696, 2.713], "mean_distance_from_an_empty_site_of_O_to_its_neighbours_Å": [2.526, 2.542, 2.559]}, "charge_0": {"change_in_formation_energy_meV": [-14, 0, 5], "mean_distance_from_Sr_to_its_11_nearest_O_Å": [2.701, 2.719, 2.737], "mean_distance_from_an_empty_site_of_O_to_its_neighbours_Å": [2.455, 2.471, 2.488]}, "charge_-1": {"change_in_formation_energy_meV": [-15, 0, 5], "mean_distance_from_Sr_to_its_10_nearest_O_Å": [2.696, 2.713, 2.73], "mean_distance_from_an_empty_site_of_O_to_its_neighbours_Å": [2.382, 2.398, 2.413]}, "(+1/0)_above_the_valence_band_eV": [3.736, 3.746, 3.756], "(0/-1)_above_the_valence_band_eV": [4.162, 4.163, 4.163]}, "biaxial_strain_on_(0 0 1)": {"strain_%": [-2.0, -1.0, 0.0, 1.0, 2.0], "stress_GPa": [-9.81, -4.72, 0.0, 4.4, 8.5], "volume_change_per_unit_strain": 1.55, "band_gap_eV": [5.244, 5.36, 5.456, 5.516, 5.526], "rise_of_the_valence_top_beyond_its_mean_slope_meV": [13, 3, 0, 23, 87], "charge_+1": {"change_in_formation_energy_meV": [26, -118, 0, 35, 81], "the_same_at_the_conduction_band_meV": [-186, -214, 0, 94, 151], "mean_distance_from_Sr_to_its_11_nearest_O_Å": [2.661, 2.678, 2.696, 2.713, 2.731], "mean_distance_from_an_empty_site_of_O_to_its_neighbours_Å": [2.51, 2.525, 2.542, 2.561, 2.58]}, "charge_0": {"change_in_formation_energy_meV": [-19, -136, 0, 18, 11], "mean_distance_from_Sr_to_its_11_nearest_O_Å": [2.681, 2.7, 2.719, 2.736, 2.753], "mean_distance_from_an_empty_site_of_O_to_its_neighbours_Å": [2.439, 2.454, 2.471, 2.49, 2.508]}, "charge_-1": {"change_in_formation_energy_meV": [null, null, 0, -4, -69], "mean_distance_from_Sr_to_its_10_nearest_O_Å": [null, null, 2.713, 2.728, 2.743], "mean_distance_from_an_empty_site_of_O_to_its_neighbours_Å": [null, null, 2.398, 2.415, 2.433]}, "(+1/0)_above_the_valence_band_eV": [3.701, 3.729, 3.746, 3.729, 3.676], "(0/-1)_above_the_valence_band_eV": [null, null, 4.163, 4.141, 4.083]}, "uniaxial_stress_along_[1 0 0]_unless_another_is_named": {"strain_%": [-1.0, 0.0, 1.0], "stress_GPa": [-2.82, 0.0, 3.0], "volume_change_per_unit_strain": 0.34, "band_gap_eV": [4.99, 5.456, 5.163], "rise_of_the_valence_top_beyond_its_mean_slope_meV": [78, 0, 32], "charge_+1": {"direction": ["[1 0 0]", null, "[0 1 0]"], "change_in_formation_energy_meV": [67, 0, 25], "the_same_at_the_conduction_band_meV": [-400, 0, -268], "mean_distance_from_Sr_to_its_11_nearest_O_Å": [2.692, 2.696, 2.699], "mean_distance_from_an_empty_site_of_O_to_its_neighbours_Å": [2.541, 2.542, 2.549]}, "charge_0": {"direction": ["[1 0 0]", null, "[0 1 0]"], "change_in_formation_energy_meV": [-13, 0, -4], "mean_distance_from_Sr_to_its_11_nearest_O_Å": [2.714, 2.719, 2.722], "mean_distance_from_an_empty_site_of_O_to_its_neighbours_Å": [2.47, 2.471, 2.478]}, "charge_-1": {"direction": ["[1 0 0]", null, "[1 1 0]"], "change_in_formation_energy_meV": [-100, 0, -45], "mean_distance_from_Sr_to_its_10_nearest_O_Å": [2.707, 2.713, 2.711], "mean_distance_from_an_empty_site_of_O_to_its_neighbours_Å": [2.397, 2.398, 2.404]}, "(+1/0)_above_the_valence_band_eV": [3.667, 3.746, 3.717], "(0/-1)_above_the_valence_band_eV": [4.076, 4.163, 4.121]}}, "run_times": ["HSE06 relaxation and search for lower states of the perfect supercell, in our DFT code (160 atoms): 37 s on one H200.", "HSE06 relaxation and search for lower states, in our DFT code, 5 runs (159 atoms): 31 to 49 s each on one H100.", "HSE06 relaxations and searches for lower states under strain of the perfect supercell, in our DFT code, 5 runs (160 atoms): 50 to 96 s each on one H200.", "HSE06 relaxations and searches for lower states under strain, in our DFT code, 3 runs (159 atoms): 174 to 204 s each on one H100.", "DD-r²SCAN relaxation and search for lower states of the perfect supercell, in our DFT code (160 atoms): 49 s on one H200.", "DD-r²SCAN relaxation and search for lower states, in our DFT code, 3 runs (159 atoms): 40 to 51 s each on one H100.", "r²SCAN relaxation and search for lower states of the perfect supercell, in our DFT code (160 atoms): 339 s on 8 vCPUs (AMD EPYC).", "r²SCAN relaxation and search for lower states, in our DFT code, 3 runs (159 atoms): 234 to 483 s each on 8 vCPUs (AMD EPYC 9755)."]}